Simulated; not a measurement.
{"formula": "Sc2MnGe2", "space_group": "C2/m", "property": "relaxed structure and formation energy", "method": {"name": "r²SCAN", "program": "dft", "known_error": "On magnetic metals in our tests, it missed measured formation enthalpies by 0.08 eV per atom and volumes by 2% on average. Its competing phases and elements may have used any of our builds. Put on one zero, their energies agreed within 0.13 meV per atom in nine of ten, but about one magnetic run in fifty ended in another state."}, "notes": ["A learned potential took the relaxation's first steps, and DFT finished it. No distortion of lower symmetry was looked for, except any that an order of spins or orbitals brings, so the crystal may be unstable against one.", "The hull is built from a list of measured and predicted phases of these elements, in the same method. Most of those were relaxed by a learned potential and then loosely by DFT, which in a few left the potential's cell as it was.", "In our tests the cohesive energies of 22 transition metals missed by 0.4 eV per atom on average, and a compound carries its elements' errors in proportion.", "The states at the Fermi level are averaged over about 0.1 eV.", "A label such as Sc1 counts that element's sites, in the structure's order.", "The formation energy is relative to hcp Sc (ferromagnetic in r²SCAN, unlike the real metal; the moments lower that metal by about 40 meV per Sc atom), antiferromagnetic δ-Mn (lower in r²SCAN than its usual form) and diamond Ge.", "Our list of phases has no other structure of this formula, so none was compared.", "r²SCAN can give a metal moments that are too large, or that the real one lacks, and can choose the wrong order."], "structure": {"cell": {"a": 10.419, "b": 4.074, "c": 9.642, "beta": 117.5}, "sites": [["Sc", "4i", 0.0075, 0, 0.1776], ["Sc", "4i", 0.1829, 0, 0.6055], ["Mn", "4i", 0.2799, 0, 0.136], ["Ge", "4i", 0.3623, 0, 0.9276], ["Ge", "4i", 0.4743, 0, 0.6165]], "relaxed_in": "r²SCAN", "before_relaxation": {"source": "a calculated one from the Open Quantum Materials Database", "space_group": "C2/m", "cell": {"a": 10.35, "b": 4.016, "c": 9.697, "beta": 118.31}, "sites": [["Sc", "4i", 0.0023, 0, 0.1728], ["Sc", "4i", 0.1824, 0, 0.6068], ["Mn", "4i", 0.2804, 0, 0.1294], ["Ge", "4i", 0.3594, 0, 0.926], ["Ge", "4i", 0.4785, 0, 0.6223]]}}, "values": {"formation_energy_eV_per_atom": -0.745, "energy_above_hull_meV_per_atom": 24, "cohesive_energy_eV_per_atom": 4.55, "band_gap_eV": 0.0, "states_at_fermi_level_per_eV_per_atom": 0.31, "unenhanced_sommerfeld_coefficient_mJ_per_K2_per_mol_of_atoms": 0.73, "density_g_per_cm3": 5.31, "volume_Å3_per_atom": 18.15, "magnetic_order": "antiferromagnetic", "kind_of_order_is_decided_in_this_method": true, "net_moment_μB_per_formula_unit": 0.0, "dimensions_of_bonding": 3, "is_polar": false, "nearest_neighbours_Å": {"Mn–Ge": 2.43, "Ge–Ge": 2.54, "Sc–Ge": 2.79}, "neighbours": {"Sc1": "6 Ge (2 at 2.79, 2 at 2.88 and 2 at 2.98 Å), 4 Mn (2 at 3.01, 1 at 3.04 and 1 at 3.12 Å) and 5 Sc at 3.36 to 3.66 Å [1 more Ge at 3.50 Å]", "Sc2": "6 Ge at 2.79 to 3.02 Å, 2 Mn at 3.10 Å and 7 Sc at 3.39 to 3.66 Å", "Mn": "4 Ge (2 at 2.43, 1 at 2.52 and 1 at 2.57 Å) and 6 Sc at 3.01 to 3.12 Å", "Ge1": "3 Mn (2 at 2.43 and 1 at 2.52 Å), 1 Ge at 2.55 Å and 5 Sc (1 at 2.79, 2 at 2.88 and 2 at 2.98 Å)", "Ge2": "1 Ge at 2.54 Å, 1 Mn at 2.57 Å and 7 Sc at 2.79 to 3.02 Å"}, "shortest_distances_of_other_pairs_Å": {"Mn–Mn": 3.15}, "lowest_mixture_of_other_formulas": [{"formula": "ScMnGe", "space_group": "Pnma", "share_of_atoms": 0.6, "formation_energy_eV_per_atom": -0.687, "structure_is_by_analogy": true}, {"formula": "ScGe", "space_group": "Cmcm", "share_of_atoms": 0.4, "formation_energy_eV_per_atom": -0.895, "structure_is_from": "the Materials Project"}], "energy_above_that_mixture_meV_per_atom": 24}, "run_times": {"relaxation_and_ground_state": ["The learned potential PET-OMat, first guess at the structure, which DFT may not use (10 atoms): 9 s on 4 vCPUs (AMD EPYC).", "r²SCAN single point (10 atoms, 72 k-points, spin-polarised): 17 s on 4 vCPUs (AMD EPYC).", "r²SCAN single point, 18 runs (spin-polarised): from 10 s (10 atoms, 200 k-points, light settings) to 39 s (20 atoms, 120 k-points, light settings) on 16 vCPUs, summing to 6.1 min.", "r²SCAN relaxation, 3 runs (spin-polarised): from 21 s (10 atoms, 240 k-points, 6 steps) to 38 s (20 atoms, 108 k-points, 6 steps) on 16 vCPUs (AMD EPYC), summing to 91 s.", "r²SCAN single point with band energies (10 atoms, 480 k-points, bands at 346 k-points, spin-polarised): 58 s on 16 vCPUs (AMD EPYC).", "Together these used 2.3 vCPU-hours."]}}